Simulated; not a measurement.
{"formula": "CsNaTcBr6", "space_group": "P-31c", "property": "electric field gradients and quadrupole couplings", "method": {"name": "r²SCAN+rVV10", "program": "dft", "known_error": "In our tests on 74 crystals, none a known magnet or with a U, 83 quadrupole couplings lay typically 10% from the measured ones, but small ones can be far off, and in four salts with nearly degenerate d orbitals Fe's Mössbauer splittings were mostly 1.6 to 3 times too large."}, "notes": ["The gradients are for atoms at rest. Vzz is the tensor's principal value of largest size. A coupling is the size of eQVzz/h, for the isotope's tabulated quadrupole moment Q (Stone, IAEA, INDC(NDS)-0833, 2021).", "The gradients are those of the magnetic state, whose order, uneven filling of the orbitals or slight distortion can give a site a gradient or an asymmetry that the structure's symmetry forbids. Where it makes a site's atoms differ, the largest is given. An NQR line leaves out the hyperfine field of that order, which would split it.", "The remaining notes are on the crystal's structure and ground state.", "Without a U, the gap in r²SCAN+rVV10 of a compound with moments on an open d shell can be several times too narrow.", "r²SCAN+rVV10 can choose the wrong magnetic order, or give one to a crystal that really has none."], "structure": {"cell": {"a": 7.093, "c": 15.638}, "sites": [["Cs", "2b", 0, 0, 0], ["Na", "2c", "1/3", "2/3", 0.25], ["Tc", "2d", "2/3", "1/3", 0.25], ["Br", "12i", 0.0398, 0.3832, 0.6558]], "relaxed_in": "r²SCAN+rVV10", "starting_structure": "a calculated one from the Alexandria database"}, "values": {"sites": {"Cs": {"Vzz_1e21_V_per_m2": -5.08, "asymmetry": 0.0, "isotope": "133Cs", "quadrupole_coupling_size_MHz": 0.421, "highest_NQR_line_MHz": 0.09}, "Na": {"Vzz_1e21_V_per_m2": 0.31, "asymmetry": 0.01, "isotope": "23Na", "quadrupole_coupling_size_MHz": 0.767, "highest_NQR_line_MHz": 0.384}, "Tc": {"Vzz_1e21_V_per_m2": -0.28, "asymmetry": 0.01, "isotope": "99Tc", "quadrupole_coupling_size_MHz": 0.883, "highest_NQR_line_MHz": 0.147}, "Br": {"Vzz_1e21_V_per_m2": 34.0, "asymmetry": 0.1, "Vzz_axis": "towards a neighbouring Tc", "isotope": "79Br", "quadrupole_coupling_size_MHz": 253, "highest_NQR_line_MHz": 127}}}, "ground_state": {"method": "r²SCAN+rVV10", "program": "dft", "energy_above_hull_meV_per_atom": 77, "magnetic_order": "antiferromagnetic"}, "notes_on_the_results": {"notes": ["Among the atoms of Br, Vzz lies along 6 different directions.", "By Löwdin's projections, Br's p orbital along the axis of Vzz holds 1.60 electrons, and the two across it 1.90 each on average. These counts move charge from anions to cations, so they compare only between sites with like neighbours, and to about 0.03 electron. In our tests such counts followed large changes of a gradient, but not always those of about 10%."]}, "run_times": {"this_property": ["r²SCAN+rVV10 single point with electric field gradients (36 atoms, 54 k-points, spin-polarised): 99 s on 16 vCPUs (Intel Xeon).", "r²SCAN+rVV10 single point (36 atoms, 54 k-points, spin-polarised): 3.0 min on 16 vCPUs (Intel Xeon).", "Together these used 74 vCPU-minutes."]}}